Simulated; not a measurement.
{"material": "amorphous SiO₂/largely crystalline HfO₂ with an oxide layer of 50% Al and 50% Hg", "family": "dipole layers between amorphous silica and largely crystalline hafnia", "design": {"dopant": "Hg", "codopant": "Al", "share": 50}, "added_cations_1e14_per_cm2": {"Al": 3.63, "Hg": 3.63}, "method": "Learned potentials made this structure. NEP89 quenched the two films, and PET-MAD relaxed them, and then, with every mass set to 25 u, melted the middle of the stack at 5000 K, held it at 3200 K for 4.5 ps, cooled it to 1400 K in 9 ps and then to 100 K, and relaxed it. r²SCAN at 500 eV (PAW, Γ point, dipole correction) then relaxed it for up to 12 steps, towards 0.12 eV/Å. Atoms tagged 0 stayed where the potentials put them, and those tagged 2 moved as one body. The undoped stacks' and crystalline oxides' values were calculated beforehand in the DFT code, with the same PAW files. A threshold shift is the vacuum step of a blank, which is the same stack with a layer of HfO₂, less this stack's.", "check_against_measurements": "This method missed its check: for six elements, differences between mean shifts were 0.32 V off, where 0.25 was allowed and predicting no change gives 0.44. That supports a large change's direction, and not its size. The other quantities are unchecked. Measured with Al alone, in other stacks: +40 mV for each 10¹⁴/cm² (Suarez-Segovia et al., IEEE Electron Device Letters), and +0.12 V for 0.56 nm of its oxide (Zheng et al., IEEE Transactions on Electron Devices, 2022). No measured shift was compared for Hg.", "limits": "There is no silicon channel, gate metal or fixed charge, and the layer was put at the interface by hand. The potentials have no explicit long-range electrostatics. PET-MAD's energies favour large dipoles more than r²SCAN's do, so it probably exaggerates differences between layers. The slab's free faces can set its gap. The melt's height is fixed by an assumed volume for each oxide, which the added thickness mostly repeats.", "note": "This is one small glass. Its step scatters from glass to glass by 0.6 to 1.2 V, depending on the layer, so only the mean of many is a prediction. A state's shares are as the DFT code divides it among the atoms, and another division would give other shares.", "zero_of_the_shifts": "The blank only adds HfO₂ to HfO₂, which should shift nothing, yet its vacuum step lies 0.26 ± 0.05 V from that of the stack with no layer, for an unknown cause. So the zero of these shifts is unsure by about that much, and those from the blank were mostly more negative than the measured ones.", "threshold_shift_of_all_cells_V": {"mean": -0.323, "standard_error": 0.075, "cells": 103, "mean_from_the_stack_with_no_layer": -0.052}, "r2SCAN": {"vacuum_step_hafnia_less_silica_eV": -2.023, "slab_gap_eV": 1.882, "highest_filled_state_shares": {"O": 0.89, "Si": 0.01, "Hf": 0.0, "Al": 0.03, "Hg": 0.07}, "lowest_empty_state_shares": {"O": 0.49, "Si": 0.01, "Hf": 0.05, "Al": 0.0, "Hg": 0.45}, "threshold_shift_V": 0.232, "largest_force_left_eV_per_angstrom": 0.858, "dopants": {"Al": {"effective_coordination_number": 4.07, "oxygen_bond_angstrom": 1.791, "share_of_its_oxygens_on_Si": 0.35, "share_of_its_oxygens_on_Hf": 0.65}, "Hg": {"effective_coordination_number": 2.21, "oxygen_bond_angstrom": 2.115, "share_of_its_oxygens_on_Si": 0.25, "share_of_its_oxygens_on_Hf": 0.75}}, "Si_O_Si_bridges": 44, "oxygens_on_one_Si": 9, "O_O_bonds": 0}, "structure_from_the_learned_potentials": {"cell_angstrom": [10.5, 10.5, 29.0], "elements": "O O Si O Si O Si O O O O Si O Si O O Si O O O O O O Si O O O O Si O O O Si Si Si O O Si O O Si O Si O O Si Si O O Si O Si Si O Si Si O O O O O O O O O O O Si O O Si Si Hf O O Hf O Hf Hf O O O O O O Hf O Hf O O O O O Hf Hf O Hf Hf O O Hf Hf O O Hf Hf Hf O O Hf O Hf O O O O O O Hf Hf O O O Hf O Hf O O O O O O O O O O O O Hf O O O Hf Hf Al O O O O O Al Al O O O O Hg Hg Al Hg Hg O", "tags": "111000110001001010101111110011110111101001001100010100001011100110110101222222112212222211212222122111211211212111222212121211211121111121121121111111111111111111", "positions_angstrom": [[7.015, 2.646, 10.494], [3.405, 5.74, 10.181], [0.632, 6.678, 11.416], [10.055, 2.446, 9.206], [4.059, 4.326, 6.256], [10.076, 6.903, 8.048], [3.536, 6.372, 11.674], [8.041, 1.428, 12.617], [9.13, 8.247, 6.17], [6.52, 6.773, 8.011], [8.006, 0.011, 6.102], [4.549, 8.988, 10.69], [5.602, 4.932, 6.19], [1.937, 6.441, 5.948], [1.155, 7.333, 9.997], [5.473, 0.71, 6.839], [6.444, 5.421, 12.486], [7.048, 4.171, 8.243], [7.449, 6.741, 12.452], [9.766, 10.467, 7.954], [9.086, 0.377, 10.459], [5.43, 7.936, 9.911], [3.397, 9.626, 9.749], [2.924, 0.694, 9.65], [4.786, 3.575, 9.667], [9.937, 7.686, 11.889], [3.003, 5.303, 5.41], [2.064, 6.485, 7.574], [8.843, 0.126, 12.053], [7.124, 3.898, 12.791], [2.022, 3.523, 9.719], [4.731, 5.641, 12.457], [3.913, 1.186, 6.683], [8.331, 7.801, 11.631], [6.373, 3.954, 9.75], [5.424, 10.152, 11.356], [2.041, 6.581, 12.27], [9.46, 9.825, 6.464], [6.539, 5.203, 10.751], [7.665, 1.368, 8.296], [1.809, 9.397, 6.206], [8.062, 7.76, 10.019], [6.841, 5.403, 7.188], [6.835, 9.361, 8.215], [7.917, 9.272, 12.163], [0.837, 2.48, 10.25], [6.793, 7.977, 9.07], [0.389, 10.054, 5.681], [3.007, 0.001, 5.973], [4.52, 0.784, 12.148], [3.948, 2.685, 5.964], [3.388, 4.326, 9.337], [1.074, 7.456, 8.409], [0.328, 6.162, 5.643], [9.141, 1.09, 8.971], [9.542, 6.713, 6.521], [9.92, 4.414, 14.342], [3.537, 4.511, 7.737], [3.65, 1.412, 10.926], [5.495, 1.948, 12.676], [0.044, 5.218, 11.595], [3.166, 1.264, 8.128], [1.465, 8.93, 7.769], [0.464, 2.677, 11.788], [3.944, 8.041, 11.912], [2.218, 7.992, 5.444], [9.947, 10.311, 13.188], [6.939, 2.467, 12.1], [8.254, 5.712, 6.408], [1.381, 0.946, 9.975], [6.946, 0.243, 7.345], [9.883, 5.685, 15.443], [9.817, 8.958, 23.152], [2.813, 2.46, 21.583], [8.062, 4.864, 23.579], [8.065, 1.05, 22.064], [9.811, 2.463, 21.581], [4.564, 1.05, 22.067], [1.581, 7.684, 16.182], [9.094, 3.654, 17.591], [2.813, 7.708, 21.567], [1.065, 10.102, 23.584], [6.351, 5.52, 14.258], [8.068, 10.107, 23.585], [9.815, 5.181, 21.764], [6.315, 8.959, 23.156], [6.313, 10.435, 21.775], [1.066, 6.296, 22.047], [0.99, 3.851, 19.102], [6.142, 4.328, 18.362], [4.561, 10.106, 23.59], [4.447, 8.95, 19.612], [9.82, 7.709, 21.564], [2.815, 3.714, 23.165], [6.314, 3.717, 23.16], [8.062, 2.421, 23.536], [2.749, 2.527, 19.367], [9.813, 3.715, 23.163], [9.816, 10.435, 21.768], [0.748, 5.479, 16.379], [8.121, 0.28, 17.854], [9.936, 7.786, 19.542], [4.566, 2.419, 23.54], [3.543, 3.973, 18.339], [6.107, 7.917, 19.423], [1.065, 1.049, 22.062], [9.809, 2.699, 19.34], [2.41, 6.515, 17.825], [1.065, 7.66, 23.523], [1.017, 10.363, 18.179], [1.065, 4.858, 23.58], [8.018, 5.299, 18.234], [5.286, 8.224, 14.637], [2.438, 8.956, 17.599], [6.315, 5.182, 21.759], [8.068, 7.666, 23.518], [6.31, 2.461, 21.58], [2.816, 5.179, 21.766], [2.812, 7.882, 19.36], [8.065, 6.299, 22.045], [4.582, 5.742, 16.341], [4.566, 4.863, 23.581], [8.011, 6.784, 19.902], [2.814, 8.957, 23.155], [1.044, 1.306, 19.929], [6.442, 7.019, 15.606], [1.06, 2.416, 23.537], [4.517, 6.355, 19.676], [1.125, 6.489, 19.974], [6.597, 1.601, 17.716], [6.317, 7.712, 21.566], [3.769, 10.46, 13.303], [4.604, 1.775, 19.921], [8.11, 1.29, 19.835], [8.585, 0.479, 15.786], [2.573, 1.281, 17.782], [4.568, 7.665, 23.518], [10.0, 1.28, 17.892], [6.448, 2.608, 19.415], [2.815, 10.433, 21.771], [7.885, 8.377, 15.456], [7.003, 9.383, 18.594], [4.565, 6.298, 22.046], [9.478, 9.329, 14.894], [3.917, 8.773, 13.783], [8.39, 5.704, 16.132], [10.294, 7.223, 14.944], [1.148, 9.052, 19.767], [2.623, 7.998, 14.639], [2.124, 4.056, 13.612], [4.647, 5.33, 18.115], [0.547, 4.085, 12.863], [9.603, 9.315, 18.353], [6.414, 6.779, 17.714], [9.896, 6.275, 18.269], [8.174, 3.916, 19.822], [9.199, 2.548, 15.646], [5.734, 3.59, 15.122], [1.03, 5.447, 18.298], [3.17, 4.994, 15.009], [4.277, 1.973, 16.563], [0.51, 9.474, 16.17]]}, "structure_after_r2SCAN": {"cell_angstrom": [10.5, 10.5, 29.0], "elements": "O O Si O Si O Si O O O O Si O Si O O Si O O O O O O Si O O O O Si O O O Si Si Si O O Si O O Si O Si O O Si Si O O Si O Si Si O Si Si O O O O O O O O O O O Si O O Si Si Hf O O Hf O Hf Hf O O O O O O Hf O Hf O O O O O Hf Hf O Hf Hf O O Hf Hf O O Hf Hf Hf O O Hf O Hf O O O O O O Hf Hf O O O Hf O Hf O O O O O O O O O O O O Hf O O O Hf Hf Al O O O O O Al Al O O O O Hg Hg Al Hg Hg O", "tags": "111000110001001010101111110011110111101001001100010100001011100110110101222222112212222211212222122111211211212111222212121211211121111121121121111111111111111111", "positions_angstrom": [[7.026, 2.681, 10.473], [3.384, 5.79, 10.138], [0.659, 6.686, 11.363], [10.055, 2.446, 9.206], [4.059, 4.326, 6.256], [10.076, 6.903, 8.048], [3.537, 6.425, 11.618], [8.123, 1.502, 12.554], [9.13, 8.247, 6.17], [6.52, 6.773, 8.011], [8.006, 0.011, 6.102], [4.566, 9.043, 10.63], [5.602, 4.932, 6.19], [1.937, 6.441, 5.948], [1.186, 7.404, 9.995], [5.473, 0.71, 6.839], [6.465, 5.438, 12.41], [7.048, 4.171, 8.243], [7.422, 6.821, 12.496], [9.766, 10.467, 7.954], [9.062, 0.32, 10.407], [5.423, 7.948, 9.897], [3.42, 9.678, 9.702], [2.939, 0.735, 9.639], [4.794, 3.65, 9.7], [9.963, 7.661, 11.887], [3.003, 5.303, 5.41], [2.064, 6.485, 7.574], [8.956, 0.223, 12.005], [7.205, 3.958, 12.759], [2.027, 3.541, 9.724], [4.766, 5.721, 12.377], [3.913, 1.186, 6.683], [8.364, 7.857, 11.676], [6.384, 3.987, 9.734], [5.449, 10.177, 11.352], [2.046, 6.556, 12.258], [9.46, 9.825, 6.464], [6.597, 5.252, 10.721], [7.665, 1.368, 8.296], [1.809, 9.397, 6.206], [8.032, 7.871, 10.088], [6.841, 5.403, 7.188], [6.835, 9.361, 8.215], [8.095, 9.322, 12.369], [0.839, 2.495, 10.232], [6.793, 7.977, 9.07], [0.389, 10.054, 5.681], [3.007, 0.001, 5.973], [4.563, 0.878, 12.083], [3.948, 2.685, 5.964], [3.384, 4.353, 9.332], [1.074, 7.456, 8.409], [0.328, 6.162, 5.643], [9.141, 1.09, 8.971], [9.542, 6.713, 6.521], [9.941, 4.608, 14.159], [3.537, 4.511, 7.737], [3.73, 1.488, 10.844], [5.568, 1.996, 12.656], [0.092, 5.218, 11.468], [3.166, 1.264, 8.128], [1.465, 8.93, 7.769], [0.419, 2.685, 11.76], [3.875, 8.1, 11.802], [2.218, 7.992, 5.444], [10.176, 10.523, 13.023], [6.997, 2.528, 12.075], [8.254, 5.712, 6.408], [1.405, 0.965, 10.007], [6.946, 0.243, 7.345], [9.87, 5.93, 15.207], [9.719, 9.438, 22.749], [2.716, 2.94, 21.18], [7.965, 5.344, 23.176], [7.968, 1.53, 21.66], [9.714, 2.942, 21.177], [4.467, 1.53, 21.664], [1.535, 7.949, 15.914], [8.755, 3.914, 17.264], [2.716, 8.188, 21.164], [0.968, 10.582, 23.181], [6.317, 5.531, 14.193], [7.971, 10.586, 23.181], [9.718, 5.661, 21.361], [6.218, 9.439, 22.753], [6.216, 10.915, 21.371], [0.969, 6.776, 21.644], [0.842, 4.225, 18.75], [6.002, 4.784, 18.053], [4.464, 10.586, 23.186], [4.351, 9.451, 19.241], [9.723, 8.188, 21.161], [2.718, 4.194, 22.762], [6.217, 4.197, 22.757], [7.965, 2.9, 23.133], [2.602, 2.954, 19.045], [9.716, 4.195, 22.759], [9.719, 10.915, 21.365], [0.729, 5.769, 16.139], [8.054, 0.623, 17.363], [9.836, 8.17, 19.159], [4.469, 2.898, 23.137], [3.361, 4.459, 18.168], [6.017, 8.437, 18.993], [0.968, 1.529, 21.659], [9.67, 3.086, 18.921], [2.441, 6.869, 17.518], [0.967, 8.14, 23.119], [0.902, 10.732, 17.78], [0.968, 5.338, 23.177], [7.927, 5.71, 17.924], [5.277, 8.448, 14.35], [2.437, 9.359, 17.211], [6.218, 5.662, 21.356], [7.97, 8.146, 23.115], [6.213, 2.941, 21.176], [2.719, 5.659, 21.363], [2.756, 8.328, 18.995], [7.968, 6.779, 21.642], [4.561, 5.939, 16.03], [4.469, 5.343, 23.177], [7.905, 7.293, 19.494], [2.717, 9.437, 22.751], [0.898, 1.722, 19.533], [6.436, 7.282, 15.299], [0.963, 2.895, 23.134], [4.475, 6.88, 19.297], [1.068, 6.91, 19.583], [6.346, 2.182, 16.945], [6.219, 8.192, 21.163], [3.712, 10.632, 13.212], [4.542, 2.2, 19.489], [7.916, 1.731, 19.261], [8.565, 0.782, 15.372], [2.5, 1.566, 17.492], [4.471, 8.145, 23.115], [9.952, 1.665, 17.439], [6.376, 3.121, 19.081], [2.717, 10.913, 21.368], [7.824, 8.704, 15.343], [6.567, 9.996, 17.915], [4.468, 6.778, 21.642], [9.422, 9.467, 14.59], [3.861, 8.933, 13.559], [8.356, 6.011, 15.83], [10.251, 7.449, 14.66], [1.02, 9.442, 19.319], [2.56, 8.229, 14.404], [2.141, 3.921, 13.567], [4.456, 5.765, 17.795], [0.636, 4.125, 12.74], [9.301, 9.752, 18.122], [6.345, 7.216, 17.359], [9.823, 6.615, 17.941], [8.049, 4.372, 19.546], [9.281, 2.737, 15.061], [6.232, 3.895, 15.44], [1.012, 5.82, 18.006], [3.223, 5.006, 14.801], [4.474, 1.225, 17.021], [0.332, 9.66, 15.994]]}, "run_times": ["melt and quench of 2 cells with the learned potential PET-MAD, 64 runs (162 atoms): 2,296 to 6,358 s each on 4 vCPUs (AMD EPYC, Intel Xeon).", "r²SCAN relaxation, 126 runs (162 atoms): 115 to 1,462 s each on 16 vCPUs (AMD EPYC, Intel Xeon).", "HSE06 single point, 4 runs (162 atoms): 617 to 666 s each on 16 vCPUs (AMD EPYC)."]}